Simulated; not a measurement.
{"formula": "Nb4RuIr3", "space_group": "Pmmm", "property": "plasma frequency and Fermi velocity", "method": {"name": "r²SCAN", "program": "The DFT code and BoltzTraP2 26.3.1", "known_error": "In our tests on 28 metals, its plasma frequencies missed the measured ones by 13% in the median and were mostly too high, most of all in the magnets Fe and FeSn, at 1.7 and 2.6 times the measured."}, "notes": ["BoltzTraP2 interpolated the bands from 1800 irreducible k-points. The sums over the Fermi surface are at 300 K, without spin–orbit coupling. The plasma frequency is Drude's, unscreened. All electrons are taken to have one mean free path λ, which isn't calculated. Correlations that make electrons heavier are left out."], "structure": {"cell": {"a": 3.801, "b": 4.082, "c": 8.165}, "sites": [["Nb", "1a", 0, 0, 0], ["Nb", "1c", 0, 0, 0.5], ["Nb", "2r", 0, 0.5, 0.2493], ["Ru", "1f", 0.5, 0.5, 0], ["Ir", "1h", 0.5, 0.5, 0.5], ["Ir", "2s", 0.5, 0, 0.2524]], "relaxed_in": "r²SCAN", "starting_structure": "a calculated one from the Alexandria database"}, "values": {"plasma_frequency_eV": 6.86, "rms_fermi_velocity_1e5_m_per_s": 5.92, "resistivity_times_mean_free_path_1e-16_ohm_m2": 6.68, "lowest_plasma_frequency_eV": 6.47, "highest_plasma_frequency_eV": 7.06, "resistivity_times_mean_free_path_along_best_axis_1e-16_ohm_m2": 6.32, "resistivity_times_mean_free_path_along_worst_axis_1e-16_ohm_m2": 7.32}, "ground_state": {"method": "r²SCAN", "program": "dft", "energy_above_hull_meV_per_atom": 60, "magnetic_order": "none"}, "notes_on_the_results": {"notes": ["The plasma frequency is 7.06 eV along b, 7.03 along a and 6.47 along c, with a root mean square of 6.86. On their own k-mesh, these sums have 0.81 states per eV and atom at the Fermi level.", "The resistivity times λ is 6.32 × 10⁻¹⁶ Ω m² along b, 6.49 along a and 7.32 along c, with a harmonic mean of 6.68."]}, "run_times": {"this_property": ["r²SCAN single point with band energies (8 atoms, 360 k-points, bands at 115 k-points): 19 s on 4 vCPUs (AMD EPYC).", "r²SCAN single point with band energies, 7 runs (8 atoms, 360 k-points): from 7 s (bands at 276 k-points) to 16 s (bands at 320 k-points) on 16 vCPUs (AMD EPYC), summing to 92 s.", "BoltzTraP2, band interpolation and Boltzmann transport, 4 runs (8 atoms, 10 bands): from 10 s (115 irreducible k-points) to 26 s (1,800 irreducible k-points) on 4 vCPUs (AMD EPYC), summing to 62 s.", "Together these used 30 vCPU-minutes."]}}